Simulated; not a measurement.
{"formula": "Ca7Mg3", "space_group": "C2/m", "property": "Bader charges", "method": {"name": "r²SCAN, with Bader's analysis of the density", "program": "our DFT code", "known_error": "In our tests on over 100 crystals, our DFT code's and VASP's mean charges of an element differed by 0.01 e in the median, and by about 0.3 e at most, in perchlorates, where our DFT code's match a calculation with all the electrons."}, "notes": ["Sites are numbered by element in the order of the structure's list, and are given only where an element's atoms differ by 0.05 e or more.", "A Bader charge is not an oxidation state: in a salt it's usually smaller, and in an alloy it also counts how the atoms share the space.", "Our own script averages the atoms' charges, and gives any maximum of the density on a bond between two like atoms of a non-metal or metalloid to those atoms.", "Electrons between the atoms, as in an electride, count as an atom's unless the density has a maximum there."], "values": {"mean_charges_e": {"Ca": 1.08, "Mg": -2.29}, "charges_of_unlike_sites_e": {"Ca1": 1.1, "Ca2": 1.14, "Ca3": 1.03, "Ca4": 1.06, "Mg1": -2.24, "Mg2": -2.32}, "mean_basin_volumes_Å3": {"Ca": 21.6, "Mg": 65.9}, "electrons_outside_the_atoms_per_formula_unit": 0.66}, "structure": {"cell": {"a": 18.13, "b": 5.66, "c": 7.26, "beta": 104.49}, "sites": [["Ca", "2a", 0, 0, 0], ["Ca", "4i", 0.2037, 0, 0.6529], ["Ca", "4i", 0.375, 0, 0.1159], ["Ca", "4i", 0.4127, 0, 0.6436], ["Mg", "2c", 0, 0, 0.5], ["Mg", "4i", 0.1927, 0, 0.1708]], "relaxed_in": "r²SCAN", "starting_structure": "a calculated one from the Alexandria database"}, "ground_state": {"method": "r²SCAN", "program": "our DFT code", "energy_above_hull_meV_per_atom": 39, "magnetic_order": "none"}, "notes_on_the_results": {"notes": ["The density has maxima away from the nuclei, whose 0.66 electrons per formula unit belong to no atom.", "The basins leave out 3% of the cell, where the density is under 0.001 electrons per bohr³ or belongs to no atom."]}, "run_times": {"this_property": ["Our DFT code, r²SCAN single point with Bader charges (10 atoms, 280 k-points): 17 s on 16 vCPUs (Intel Xeon)."]}}